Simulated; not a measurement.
{"material": "amorphous SiO₂/largely crystalline HfO₂ with an oxide layer of 75% Ba and 25% Ge", "family": "dipole layers between amorphous silica and largely crystalline hafnia", "design": {"dopant": "Ba", "codopant": "Ge", "share": 25}, "added_cations_1e14_per_cm2": {"Ba": 5.44, "Ge": 1.81}, "method": "Learned potentials made this structure. NEP89 quenched the two films, and PET-MAD relaxed them, and then, with every mass set to 25 u, melted the middle of the stack at 5000 K, held it at 3200 K for 4.5 ps, cooled it to 1400 K in 9 ps and then to 100 K, and relaxed it. r²SCAN at 500 eV (PAW, Γ point, dipole correction) then relaxed it for up to 12 steps, towards 0.12 eV/Å. Atoms tagged 0 stayed where the potentials put them, and those tagged 2 moved as one body. The undoped stacks' and crystalline oxides' values were calculated beforehand in the DFT code, with the same PAW files. A threshold shift is the vacuum step of a blank, which is the same stack with a layer of HfO₂, less this stack's.", "check_against_measurements": "This method missed its check: for six elements, differences between mean shifts were 0.32 V off, where 0.25 was allowed and predicting no change gives 0.44. That supports a large change's direction, and not its size. The other quantities are unchecked. No measured shift was compared for Ba. No measured shift was compared for Ge.", "limits": "There is no silicon channel, gate metal or fixed charge, and the layer was put at the interface by hand. The potentials have no explicit long-range electrostatics. PET-MAD's energies favour large dipoles more than r²SCAN's do, so it probably exaggerates differences between layers. The slab's free faces can set its gap. The melt's height is fixed by an assumed volume for each oxide, which the added thickness mostly repeats.", "note": "This is one small glass. Its step scatters from glass to glass by 0.6 to 1.2 V, depending on the layer, so only the mean of many is a prediction. A state's shares are as the DFT code divides it among the atoms, and another division would give other shares.", "zero_of_the_shifts": "The blank only adds HfO₂ to HfO₂, which should shift nothing, yet its vacuum step lies 0.26 ± 0.05 V from that of the stack with no layer, for an unknown cause. So the zero of these shifts is unsure by about that much, and those from the blank were mostly more negative than the measured ones.", "threshold_shift_of_all_cells_V": {"mean": -1.152, "standard_error": 0.093, "cells": 126, "mean_from_the_stack_with_no_layer": -0.889}, "r2SCAN": {"vacuum_step_hafnia_less_silica_eV": 0.968, "slab_gap_eV": 2.605, "highest_filled_state_shares": {"O": 0.95, "Si": 0.0, "Hf": 0.04, "Ba": 0.0, "Ge": 0.0}, "lowest_empty_state_shares": {"O": 0.67, "Si": 0.19, "Hf": 0.0, "Ba": 0.08, "Ge": 0.07}, "threshold_shift_V": -2.556, "largest_force_left_eV_per_angstrom": 0.486, "dopants": {"Ba": {"effective_coordination_number": 4.93, "oxygen_bond_angstrom": 2.67, "share_of_its_oxygens_on_Si": 0.35, "share_of_its_oxygens_on_Hf": 0.58}, "Ge": {"effective_coordination_number": 3.79, "oxygen_bond_angstrom": 1.76, "share_of_its_oxygens_on_Si": 0.5, "share_of_its_oxygens_on_Hf": 0.25}}, "Si_O_Si_bridges": 45, "oxygens_on_one_Si": 6, "O_O_bonds": 0}, "structure_from_the_learned_potentials": {"cell_angstrom": [10.5, 10.5, 30.0], "elements": "O Si O O Si O O O O O O O Si Si O O Si Si O O Si O O O O O O Si Si O Si Si O Si Si Si O Si O O O Si Si O O O O O Si Si O O Si Si O O O O O O Si O O O O Si O O O O Si O O O O Hf O O Hf O O O O O O O Hf O O O O O O Hf O O O O Hf O O O Hf Hf O O Hf Hf O O O O O O O O Hf O Hf O Hf Hf O Hf O Hf O Hf O Hf Hf O Hf O O Hf O Hf Hf O O Hf O Hf O O Ba O O Ba O O Ge Ba Ba Ba O O Ba O O Ge", "tags": "111010100010011100000100100111111011000101011111000100100001010010110010122222112211112221212122112212111122211111121222122221212111212122211211111111111111111111", "positions_angstrom": [[4.126, 4.324, 10.674], [2.084, 7.337, 12.0], [0.512, 1.642, 11.881], [10.174, 3.996, 5.434], [10.145, 0.595, 12.844], [6.128, 1.006, 5.912], [6.629, 10.376, 11.898], [4.032, 7.667, 8.536], [0.287, 7.834, 7.75], [8.171, 8.088, 8.1], [4.686, 9.712, 13.327], [9.475, 1.37, 5.826], [5.433, 10.312, 6.807], [3.878, 3.182, 9.505], [10.055, 9.574, 12.309], [8.694, 1.33, 12.707], [9.619, 8.668, 8.5], [2.504, 10.096, 7.068], [2.319, 4.42, 5.813], [2.261, 8.677, 6.266], [0.765, 8.012, 6.206], [6.881, 6.99, 10.144], [1.303, 0.606, 6.695], [10.314, 9.224, 5.595], [9.78, 8.452, 10.079], [5.412, 8.695, 6.489], [7.575, 3.194, 5.736], [3.561, 4.503, 12.171], [5.411, 9.307, 11.954], [5.034, 1.986, 9.766], [7.051, 6.814, 11.715], [7.337, 1.328, 11.836], [10.186, 4.196, 10.039], [4.936, 7.294, 7.232], [6.378, 4.07, 13.174], [2.099, 1.974, 11.613], [6.409, 2.52, 8.039], [6.594, 1.3, 9.1], [6.242, 6.45, 7.679], [2.53, 2.348, 10.089], [8.523, 5.543, 8.658], [9.819, 8.142, 11.638], [10.264, 0.127, 6.479], [7.714, 1.389, 10.227], [2.383, 3.376, 12.465], [5.942, 7.806, 12.334], [6.969, 5.263, 12.157], [8.52, 7.34, 12.183], [9.132, 2.937, 6.143], [0.816, 5.0, 6.067], [6.099, 10.469, 8.289], [2.39, 7.914, 10.536], [6.217, 2.586, 6.413], [9.75, 4.507, 8.532], [2.825, 5.943, 12.343], [9.269, 3.171, 7.747], [0.504, 5.069, 7.665], [4.152, 6.164, 6.355], [0.719, 6.55, 5.502], [4.524, 9.33, 10.596], [3.755, 4.588, 6.586], [4.754, 4.34, 13.256], [2.544, 9.824, 8.66], [3.454, 4.271, 8.149], [0.473, 7.04, 12.019], [7.463, 6.754, 8.671], [0.208, 0.521, 14.335], [2.814, 0.698, 12.305], [3.888, 0.28, 6.666], [4.923, 3.544, 6.087], [3.39, 8.732, 9.556], [9.679, 10.195, 7.942], [3.902, 0.71, 20.818], [2.759, 2.466, 22.546], [0.034, 2.458, 22.74], [4.164, 7.707, 23.036], [2.792, 0.709, 24.497], [8.043, 0.71, 24.497], [10.354, 4.23, 18.962], [9.102, 6.184, 18.926], [0.027, 5.954, 22.745], [8.037, 4.209, 24.511], [3.88, 5.895, 18.935], [6.598, 4.225, 20.804], [0.055, 0.694, 17.035], [3.912, 7.723, 20.83], [9.41, 4.205, 23.036], [2.787, 4.206, 24.506], [0.353, 0.703, 24.555], [9.138, 7.718, 20.966], [2.751, 5.952, 22.548], [6.44, 5.793, 18.764], [8.001, 5.952, 22.55], [7.742, 5.96, 20.424], [8.01, 2.468, 22.55], [0.034, 9.453, 22.737], [6.639, 0.743, 20.565], [1.177, 9.333, 18.832], [1.501, 2.457, 24.128], [8.04, 7.705, 24.501], [1.111, 2.488, 18.771], [5.599, 7.712, 24.566], [5.19, 7.69, 18.988], [10.414, 0.674, 19.15], [1.372, 7.719, 20.812], [9.146, 4.233, 20.74], [4.163, 4.209, 23.035], [6.752, 2.46, 24.133], [5.28, 9.457, 22.744], [9.092, 2.343, 18.927], [9.161, 0.696, 20.887], [9.15, 9.427, 18.958], [1.388, 0.706, 20.566], [3.893, 4.219, 20.947], [5.055, 7.608, 17.017], [0.349, 7.706, 24.56], [5.173, 4.235, 19.371], [5.603, 0.709, 24.558], [9.415, 7.703, 23.033], [5.596, 4.209, 24.564], [7.714, 9.489, 20.384], [4.169, 0.71, 23.032], [2.788, 7.705, 24.503], [6.747, 5.958, 24.136], [5.284, 2.461, 22.743], [7.756, 2.465, 20.436], [5.277, 5.96, 22.749], [2.578, 9.459, 20.419], [2.758, 9.456, 22.547], [2.496, 5.988, 20.407], [10.428, 7.765, 19.416], [3.833, 9.432, 18.832], [1.5, 9.453, 24.128], [9.719, 4.285, 17.078], [8.01, 9.456, 22.548], [2.458, 2.504, 20.411], [0.346, 4.204, 24.562], [9.42, 0.705, 23.03], [6.75, 9.457, 24.13], [3.814, 2.609, 18.914], [1.391, 4.267, 20.517], [1.496, 5.953, 24.132], [6.658, 7.697, 20.514], [5.162, 0.725, 19.038], [2.324, 8.412, 13.167], [7.212, 4.11, 14.511], [5.874, 9.598, 15.86], [6.372, 9.508, 18.749], [6.551, 2.646, 12.329], [2.55, 1.856, 16.674], [8.255, 10.435, 15.584], [1.116, 6.16, 18.75], [2.974, 9.995, 13.6], [2.404, 7.934, 16.824], [7.945, 2.364, 16.598], [9.905, 4.332, 12.265], [2.845, 10.198, 15.266], [10.338, 8.397, 16.004], [8.293, 6.233, 16.56], [4.998, 1.002, 17.074], [6.39, 2.612, 18.83], [9.927, 10.073, 15.834]]}, "structure_after_r2SCAN": {"cell_angstrom": [10.5, 10.5, 30.0], "elements": "O Si O O Si O O O O O O O Si Si O O Si Si O O Si O O O O O O Si Si O Si Si O Si Si Si O Si O O O Si Si O O O O O Si Si O O Si Si O O O O O O Si O O O O Si O O O O Si O O O O Hf O O Hf O O O O O O O Hf O O O O O O Hf O O O O Hf O O O Hf Hf O O Hf Hf O O O O O O O O Hf O Hf O Hf Hf O Hf O Hf O Hf O Hf Hf O Hf O O Hf O Hf Hf O O Hf O Hf O O Ba O O Ba O O Ge Ba Ba Ba O O Ba O O Ge", "tags": "111010100010011100000100100111111011000101011111000100100001010010110010122222112211112221212122112212111122211111121222122221212111212122211211111111111111111111", "positions_angstrom": [[4.053, 4.388, 10.649], [2.08, 7.45, 12.087], [0.439, 1.667, 11.734], [10.174, 3.996, 5.434], [10.12, 0.668, 12.796], [6.128, 1.006, 5.912], [6.673, 10.357, 11.913], [4.032, 7.667, 8.536], [0.287, 7.834, 7.75], [8.171, 8.088, 8.1], [4.621, 9.788, 13.23], [9.475, 1.37, 5.826], [5.433, 10.312, 6.807], [3.852, 3.217, 9.499], [9.88, 9.629, 12.321], [8.674, 1.436, 12.694], [9.619, 8.668, 8.5], [2.504, 10.096, 7.068], [2.319, 4.42, 5.813], [2.261, 8.677, 6.266], [0.765, 8.012, 6.206], [6.862, 7.149, 10.089], [1.303, 0.606, 6.695], [10.314, 9.224, 5.595], [9.792, 8.475, 10.079], [5.412, 8.695, 6.489], [7.575, 3.194, 5.736], [3.493, 4.566, 12.149], [5.411, 9.33, 11.931], [5.005, 2.021, 9.74], [6.992, 6.845, 11.644], [7.334, 1.328, 11.813], [10.157, 4.219, 10.047], [4.936, 7.294, 7.232], [6.345, 4.088, 12.939], [2.013, 2.046, 11.504], [6.409, 2.52, 8.039], [6.594, 1.3, 9.1], [6.242, 6.45, 7.679], [2.474, 2.421, 9.995], [8.523, 5.543, 8.658], [9.768, 8.184, 11.648], [10.264, 0.127, 6.479], [7.722, 1.349, 10.203], [2.311, 3.43, 12.401], [5.909, 7.821, 12.325], [6.802, 5.264, 11.847], [8.489, 7.293, 12.143], [9.132, 2.937, 6.143], [0.816, 5.0, 6.067], [6.099, 10.469, 8.289], [2.431, 7.987, 10.61], [6.217, 2.586, 6.413], [9.75, 4.507, 8.532], [2.809, 6.031, 12.425], [9.269, 3.171, 7.747], [0.504, 5.069, 7.665], [4.152, 6.164, 6.355], [0.719, 6.55, 5.502], [4.591, 9.364, 10.528], [3.755, 4.588, 6.586], [4.73, 4.345, 13.191], [2.544, 9.824, 8.66], [3.454, 4.271, 8.149], [0.467, 7.153, 12.07], [7.463, 6.754, 8.671], [0.391, 0.641, 14.185], [2.779, 0.758, 12.103], [3.888, 0.28, 6.666], [4.923, 3.544, 6.087], [3.408, 8.748, 9.569], [9.679, 10.195, 7.942], [4.17, 1.963, 20.448], [3.014, 3.739, 22.184], [0.288, 3.73, 22.379], [4.418, 8.98, 22.674], [3.046, 1.982, 24.135], [8.298, 1.982, 24.136], [10.561, 5.466, 18.562], [9.344, 7.398, 18.566], [0.282, 7.227, 22.384], [8.292, 5.481, 24.15], [4.086, 7.149, 18.56], [6.831, 5.482, 20.478], [0.122, 1.826, 16.664], [4.168, 8.984, 20.465], [9.665, 5.477, 22.675], [3.042, 5.479, 24.145], [0.608, 1.976, 24.194], [9.426, 9.006, 20.535], [3.006, 7.225, 22.187], [6.679, 7.05, 18.469], [8.256, 7.225, 22.189], [8.015, 7.214, 20.098], [8.265, 3.741, 22.189], [0.289, 10.725, 22.376], [6.908, 2.005, 20.218], [1.436, 10.724, 18.497], [1.756, 3.73, 23.767], [8.295, 8.978, 24.14], [1.367, 3.684, 18.365], [5.854, 8.985, 24.204], [5.46, 8.972, 18.733], [10.68, 1.942, 18.887], [1.63, 8.969, 20.293], [9.386, 5.501, 20.382], [4.418, 5.481, 22.674], [7.007, 3.733, 23.772], [5.535, 10.73, 22.383], [9.359, 3.6, 18.622], [9.417, 1.946, 20.547], [9.375, 10.741, 18.571], [1.648, 1.996, 20.292], [4.119, 5.483, 20.574], [5.406, 8.707, 16.725], [0.604, 8.978, 24.199], [5.423, 5.481, 19.03], [5.858, 1.981, 24.197], [9.67, 8.976, 22.672], [5.851, 5.481, 24.203], [7.997, 10.735, 20.049], [4.424, 1.983, 22.671], [3.043, 8.978, 24.142], [7.002, 7.23, 23.775], [5.539, 3.734, 22.382], [8.008, 3.746, 20.112], [5.532, 7.233, 22.388], [2.826, 10.721, 20.05], [3.013, 10.729, 22.186], [2.705, 7.21, 20.057], [10.67, 9.044, 18.869], [4.096, 10.689, 18.45], [1.755, 10.726, 23.767], [9.836, 5.476, 16.691], [8.265, 10.728, 22.187], [2.709, 3.765, 20.053], [0.601, 5.477, 24.201], [9.675, 1.978, 22.669], [7.005, 10.73, 23.769], [4.078, 3.826, 18.555], [1.606, 5.486, 20.138], [1.751, 7.225, 23.771], [6.916, 8.952, 20.202], [5.442, 1.981, 18.738], [2.274, 8.567, 13.245], [7.413, 4.206, 14.084], [5.972, 10.715, 15.548], [6.626, 10.741, 18.429], [6.435, 2.608, 12.192], [2.809, 2.599, 16.447], [8.464, 10.851, 15.459], [1.355, 7.306, 18.358], [2.935, 10.222, 13.525], [2.811, 8.408, 16.551], [8.18, 3.22, 16.408], [9.8, 4.397, 12.36], [3.004, 10.746, 15.125], [10.596, 9.222, 16.574], [8.303, 7.508, 16.367], [5.347, 2.228, 16.728], [6.653, 3.873, 18.496], [10.111, 10.802, 15.954]]}, "run_times": ["melt and quench of 2 cells with the learned potential PET-MAD, 64 runs (162 atoms): 2,371 to 5,927 s each on 4 vCPUs (AMD EPYC, Intel Xeon).", "r²SCAN relaxation, 126 runs (162 atoms): 121 to 983 s each on 16 vCPUs (AMD EPYC, Intel Xeon).", "HSE06 single point, 4 runs (162 atoms): 377 to 1,024 s each on 16 vCPUs (AMD EPYC, Intel Xeon).", "r²SCAN relaxation (162 atoms): 635 s on 16 vCPUs (AMD EPYC)."]}